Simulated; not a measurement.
{"formula": "Sn3F8", "space_group": "P2_1/c", "property": "Bader charges", "method": {"name": "r²SCAN+rVV10, with Bader's analysis of the density", "program": "our DFT code", "known_error": "In our tests on over 100 crystals, our DFT code's and VASP's mean charges of an element differed by 0.01 e in the median, and by about 0.3 e at most, in perchlorates, where our DFT code's match a calculation with all the electrons."}, "notes": ["Sites are numbered by element in the order of the structure's list, and are given only where an element's atoms differ by 0.05 e or more.", "A Bader charge is not an oxidation state: in a salt it's usually smaller, and in an alloy it also counts how the atoms share the space.", "Our own script averages the atoms' charges, and gives any maximum of the density on a bond between two like atoms of a non-metal or metalloid to those atoms.", "The values leave out spin–orbit coupling.", "The remaining notes are on the crystal's structure and ground state.", "The gap of a halide in r²SCAN+rVV10 is typically 25 to 35% too narrow, by our tests."], "structure": {"cell": {"a": 5.044, "b": 5.278, "c": 13.371, "beta": 112.07}, "sites": [["Sn", "2a", 0, 0, 0], ["Sn", "4e", 0.3165, 0.0501, 0.3326], ["F", "4e", 0.086, 0.1115, 0.753], ["F", "4e", 0.1114, 0.1813, 0.4458], ["F", "4e", 0.2696, 0.6917, 0.4551], ["F", "4e", 0.3052, 0.0408, 0.1441]], "relaxed_in": "r²SCAN+rVV10", "starting_structure": "a calculated one from the Materials Project"}, "values": {"mean_charges_e": {"Sn": 2.06, "F": -0.77}, "charges_of_unlike_sites_e": {"Sn1": 2.84, "Sn2": 1.67}, "mean_basin_volumes_Å3": {"Sn": 17.4, "F": 14.1}}, "ground_state": {"method": "r²SCAN+rVV10", "program": "our DFT code", "energy_above_hull_meV_per_atom": 0, "magnetic_order": "none"}, "run_times": {"this_property": ["Our DFT code, r²SCAN+rVV10 single point with Bader charges (22 atoms, 120 k-points): 15 s on 16 vCPUs (AMD EPYC)."]}}